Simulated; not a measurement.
{"formula": "PbAlIO6", "space_group": "P312", "property": "relaxed structure and formation energy", "method": {"name": "r²SCAN", "program": "dft", "known_error": "On oxides and halides in our tests, it missed measured formation enthalpies by 0.07 eV per atom and volumes by 1% on average. Its competing phases and elements may have used any of our builds. Put on one zero, their energies agreed within 0.13 meV per atom in nine of ten, but about one magnetic run in fifty ended in another state."}, "notes": ["A learned potential took the relaxation's first steps, and DFT finished it. No distortion of lower symmetry was looked for, except any that an order of spins or orbitals brings, so the crystal may be unstable against one.", "The values with spin–orbit coupling rest on a further run, with no atom moved. All the others leave it out. In our tests on four compounds of Pb, formation energies lay 0.12 eV per atom below measured enthalpies on average without the coupling, and 0.03 below with it.", "The hull is built from a list of measured and predicted phases of these elements, in the same method. Most of those were relaxed by a learned potential and then loosely by DFT, which in a few left the potential's cell as it was.", "Without spin–orbit coupling, which lowers free atoms of Tl, Pb, Bi and Po, the cohesive energy is too high.", "The formation energy is relative to fcc Pb, fcc Al, solid I₂ and O₂ molecules.", "Our list of phases has no other structure of this formula, so none was compared.", "The gap in r²SCAN is typically 20 to 30% too narrow, by our tests."], "values": {"formation_energy_eV_per_atom": -1.423, "energy_above_hull_meV_per_atom": 0, "cohesive_energy_eV_per_atom": 4.17, "band_gap_eV": 2.5, "gap_is_direct": false, "least_direct_gap_eV": 2.67, "density_g_per_cm3": 6.27, "volume_Å3_per_atom": 13.46, "magnetic_order": "none", "formation_energy_with_spin_orbit_eV_per_atom": -1.372, "band_gap_with_spin_orbit_eV": 2.42, "least_direct_gap_with_spin_orbit_eV": 2.59, "dimensions_of_bonding": 3, "is_polar": false, "nearest_neighbours_Å": {"I–O": 1.89, "Al–O": 1.91, "Pb–O": 2.56}, "neighbours": {"Pb": "6 O at 2.56 Å [PbO₆ octahedron, angles 82 to 99°]", "Al": "6 O at 1.91 Å [AlO₆ octahedron, angles 79 to 98°]", "I": "6 O at 1.89 Å [IO₆ octahedron, angles 80 to 98°]", "O": "1 I at 1.89 Å, 1 Al at 1.91 Å (I–O–Al 100°) and 1 Pb at 2.56 Å"}, "lowest_mixture_of_other_formulas": [{"formula": "Pb(IO3)2", "space_group": "Pbcn", "share_of_atoms": 0.5, "formation_energy_eV_per_atom": -0.604, "structure_is_from": "the Materials Project"}, {"formula": "Al2O3", "space_group": "R-3c", "share_of_atoms": 0.278, "formation_energy_eV_per_atom": -3.308, "structure_is_from": "the Materials Project"}, {"formula": "PbO2", "space_group": "P4_2/mnm", "share_of_atoms": 0.167, "formation_energy_eV_per_atom": -0.964, "structure_is_from": "the Materials Project"}, {"formula": "O2", "space_group": "C2/m", "share_of_atoms": 0.056, "formation_energy_eV_per_atom": -0.028, "structure_is_from": "the Materials Project"}], "energy_above_that_mixture_meV_per_atom": -40}, "structure": {"cell": {"a": 5.055, "c": 5.474}, "sites": [["Pb", "1a", 0, 0, 0], ["Al", "1d", "1/3", "2/3", 0.5], ["I", "1f", "2/3", "1/3", 0.5], ["O", "6l", 0.3836, 0.0038, 0.6933]], "relaxed_in": "r²SCAN", "before_relaxation": {"source": "a calculated one from the Alexandria database", "space_group": "P312", "cell": {"a": 5.116, "c": 5.517}, "sites": [["Pb", "1a", 0, 0, 0], ["Al", "1d", "1/3", "2/3", 0.5], ["I", "1f", "2/3", "1/3", 0.5], ["O", "6l", 0.384, 0.0028, 0.6947]]}}, "notes_on_the_results": {"notes": ["Through its 6 O, Pb shares corners with 6 Al and 6 I. Through its 6 O, Al shares edges with 3 I, and corners with 6 Pb. Through its 6 O, I shares edges with 3 Al, and corners with 6 Pb.", "The relaxed crystal is itself among the listed phases, one from Alexandria.", "No moments survive from a start with parallel spins.", "The band gap is indirect, from a point near k = (0.66, −0.33, 0.18) to A. The least direct gap lies at A. Here k is in the reciprocal axes of the conventional cell."]}, "run_times": {"relaxation_and_ground_state": ["The learned potential PET-MAD, first guess at the structure, which DFT may not use (9 atoms): 11 s on 4 vCPUs (Intel Xeon).", "r²SCAN single point, 3 runs (9 atoms): from 6 s (4×4×4 k-mesh) to 15 s (448 k-points) on 4 vCPUs (Intel Xeon), summing to 36 s.", "r²SCAN relaxation (9 atoms, 81 k-points, 5 steps): 15 s on 4 vCPUs (Intel Xeon).", "r²SCAN single point with band energies, 3 runs (9 atoms, 81 k-points): from 10 s (bands at 26 k-points) to 13 s (bands at 67 k-points) on 4 vCPUs (Intel Xeon), summing to 35 s.", "r²SCAN+SOC single point with band energies (9 atoms, 4×4×4 k-mesh, bands at 10 k-points): 19 s on 4 vCPUs (Intel Xeon).", "Together these used 7.7 vCPU-minutes."]}}